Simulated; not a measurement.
{"formula": "Sr2CoIrO6", "space_group": "P-1", "property": "altermagnetism and spin splitting", "method": {"name": "r²SCAN+U (U = 2.3 eV on Co)", "program": "dft", "known_error": "Its classing of a given order agreed with a second analysis for all 137 antiferromagnets in our tests, so it is as sure as the calculated order and structure."}, "notes": ["These values belong to the calculated collinear order, which may well not be the real one, and another order would have others.", "The values leave out spin–orbit coupling.", "The remaining notes are on the crystal's structure and ground state.", "With spin–orbit coupling a gap in r²SCAN+U is usually too narrow, so it needn't be nearer the real one than the gap without.", "The magnetic orders were compared without spin–orbit coupling, which is strong on Ir, and can change which is lowest.", "r²SCAN+U can choose the wrong magnetic order, or give one to a crystal that really has none.", "With a U, an order of the d orbitals can distort a crystal far more than it really does."], "caution": "The crystal's structure or ground state is in some doubt; see the notes after the results.", "values": {"is_altermagnet": false, "largest_spin_moment_within_a_sphere_μB": 2.64, "best_other_order_less_best_altermagnet_meV_per_magnetic_atom": -6.4}, "structure": {"cell": {"a": 5.568, "b": 5.59, "c": 7.917, "alpha": 89.93, "beta": 89.9, "gamma": 89.52}, "sites": [["Sr", "2i", 0.0192, 0.5038, 0.7507], ["Sr", "2i", 0.4791, 0.003, 0.2489], ["Co", "1a", 0, 0, 0], ["Co", "1h", 0.5, 0.5, 0.5], ["Ir", "1b", 0, 0, 0.5], ["Ir", "1e", 0.5, 0.5, 0], ["O", "2i", 0.013, 0.9498, 0.2586], ["O", "2i", 0.213, 0.2684, 0.4776], ["O", "2i", 0.2341, 0.2823, 0.0214], ["O", "2i", 0.273, 0.788, 0.5311], ["O", "2i", 0.2808, 0.7651, 0.9687], ["O", "2i", 0.494, 0.5492, 0.2415]], "relaxed_in": "r²SCAN+U (U = 2.3 eV on Co)", "starting_structure": "a calculated one from the Alexandria database"}, "ground_state": {"method": "r²SCAN+U", "program": "dft", "energy_above_hull_meV_per_atom": 0, "magnetic_order": "antiferromagnetic"}, "notes_on_the_results": {"notes": ["In the calculated order, spins are opposed in all of the Co1–Ir2 pairs at 3.93 Å and in all of the Co2–Ir1 pairs at 3.93 Å. An element's sites are numbered as they come in the structure. The real crystal's pattern can be another.", "It isn't an altermagnet, since a translation takes one spin's atoms to the other's, which makes the two spins' bands the same at every k-point. Of the orders that were searched, the best altermagnet lies 6.4 meV per Co or Ir atom higher. That compares the best order of each sort on the structure and k-points of the search's rougher runs, and so leaves out what each gains by relaxing.", "The remaining notes are on the crystal's structure and ground state.", "The crystal's relaxation began in space group P2_1/c with 20 atoms in the primitive cell, and didn't keep that symmetry.", "The ground state's band edges weren't searched for again with spin–orbit coupling, so its gap with that may be too wide.", "The crystal has moments on Ir, which has no U, and in our tests on such compounds the gap in r²SCAN+U was typically a third of HSE06's."]}}